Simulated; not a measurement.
{"material": "amorphous Sb₃₉Se₆₁", "nominal_atomic_percent": {"Sb": 39.0, "Se": 61.0}, "how_its_cells_were_made": "A learned potential (a NEP) cooled 6 melts of about 100 atoms (starting temperature 1200 K) at 0.7 K/ps, under 0.3 GPa, and another, PET-MAD, annealed them. VASP, in r²SCAN+rVV10 without spin, then relaxed each glass's atoms and volume at 0 K. The melts were cooled under a load, which was chosen to bring six trial glasses near their measured densities. So fast a quench leaves more disorder than a real glass has, and the composition may really crystallise or unmix.", "remarks": ["Some of these results are doubtful; see the notes after them."], "cell": "Number 2 of 5. One cell's values scatter about the glass's.", "atoms_in_the_cell": {"Sb": 40, "Se": 62}, "structure": {"method": "A learned potential's quench, last relaxed in r²SCAN+rVV10 by our DFT code.", "cubic_cell_side_angstrom": 14.634, "positions_angstrom": {"Sb": [[12.9, 1.24, 14.33], [11.47, 4.47, 1.3], [4.61, 9.22, 3.99], [6.14, 12.63, 2.56], [9.81, 1.58, 3.64], [9.62, 9.95, 11.92], [10.36, 12.37, 14.57], [9.74, 14.6, 9.23], [1.7, 3.89, 12.89], [5.48, 6.4, 6.57], [12.68, 12.06, 8.64], [1.2, 7.22, 11.19], [1.5, 5.94, 3.83], [8.11, 5.15, 3.56], [13.83, 10.12, 5.37], [12.97, 3.11, 10.75], [10.47, 6.3, 11.83], [7.98, 9.25, 4.41], [14.31, 14.2, 11.25], [10.62, 8.36, 7.5], [13.91, 11.29, 0.87], [2.41, 11.32, 10.05], [7.57, 2.92, 10.71], [6.53, 3.97, 14.25], [1.81, 3.1, 6.29], [4.31, 1.47, 3.52], [1.07, 14.5, 2.6], [7.15, 9.36, 8.53], [2.55, 0.26, 8.43], [11.91, 4.33, 5.17], [7.82, 13.35, 12.2], [14.15, 6.13, 7.47], [2.44, 10.71, 13.68], [9.64, 12.14, 6.18], [5.34, 6.89, 1.05], [6.16, 10.21, 12.18], [13.32, 7.62, 14.56], [5.01, 6.17, 10.61], [5.81, 1.61, 7.63], [3.52, 1.11, 14.01]], "Se": [[0.56, 10.84, 11.84], [10.06, 11.48, 8.73], [13.77, 6.7, 4.92], [4.75, 8.49, 8.02], [13.93, 3.49, 7.32], [4.86, 4.0, 12.2], [3.29, 13.93, 1.26], [9.5, 3.2, 5.65], [6.46, 0.12, 4.03], [8.77, 14.37, 14.44], [13.7, 5.85, 10.66], [4.94, 3.03, 5.55], [7.99, 7.07, 6.14], [13.86, 5.61, 1.54], [2.67, 13.81, 10.9], [13.57, 3.67, 13.31], [8.21, 7.57, 11.91], [6.09, 11.36, 9.84], [9.72, 2.59, 9.32], [11.74, 8.54, 11.4], [10.63, 6.03, 3.29], [11.41, 5.83, 7.58], [8.77, 14.53, 6.82], [8.67, 3.14, 1.84], [11.89, 0.78, 11.98], [11.83, 13.01, 1.83], [4.91, 9.46, 1.45], [7.87, 7.05, 1.71], [1.03, 12.17, 8.09], [11.69, 11.94, 12.51], [3.92, 8.92, 12.46], [2.07, 8.76, 4.24], [1.11, 3.27, 3.85], [7.19, 10.91, 6.4], [3.9, 2.38, 9.22], [6.32, 5.0, 8.66], [10.6, 9.19, 5.01], [12.26, 0.11, 8.64], [2.63, 5.52, 9.82], [1.78, 6.36, 13.58], [12.43, 9.33, 1.71], [13.12, 9.17, 7.77], [1.64, 10.23, 6.3], [0.57, 11.99, 3.06], [5.91, 1.55, 0.33], [9.12, 10.14, 14.53], [2.32, 3.07, 0.61], [6.45, 0.58, 11.1], [4.36, 11.77, 4.26], [0.34, 14.46, 13.8], [8.75, 3.45, 12.95], [8.5, 11.83, 3.31], [2.32, 5.7, 6.34], [10.73, 6.7, 14.42], [4.7, 13.92, 7.35], [5.62, 12.45, 13.32], [12.88, 12.49, 6.08], [4.63, 5.84, 3.23], [2.48, 14.62, 4.78], [1.19, 9.22, 0.67], [12.28, 2.33, 3.19], [0.59, 1.87, 10.46]]}}, "density": {"method": "The volume that VASP's r²SCAN+rVV10 gave after the learned potential's quench.", "known_error": "It was about 4% under the measured density in 32 chalcogenide glasses and films.", "g_per_cm3": 5.17}, "thermal_conductivity": {"method": "Calculated by the harmonic theory of Allen and Feldman, in r²SCAN+rVV10 without spin, by our plane-wave PAW DFT code. That relaxed the cell's atoms again at its volume, to 0.003 eV/Å, and found its force constants by perturbation theory, at 300 eV and Γ. They were interpolated to 4×4×4 wavevectors, with the long-ranged forces of the Born charges. A mode's diffusivity sums its couplings to the others by the heat flux, and we gave that sum's delta function a Gaussian's standard deviation of 0.33 meV, which is four spacings of the lower half of the modes. The modes have Bose–Einstein statistics, and the structure is frozen at every temperature. Anharmonicity, the long free paths of sound waves, any electrons' heat and a film's interfaces are left out.", "known_error": "It usually reads low, and it failed its check on changes. For about 35 chalcogenide glasses and films at room temperature, it gave a median of about 0.75 of the measured value, and 0.6 to 1.15 for eight in ten. Most bulk selenides read about 0.7, as did Ge₂Sb₂Te₅, the best-measured film, while one laboratory's films and two Te-rich glasses mostly read high. It followed the changes among bulk Ge–Ga–Se glasses, but among like tellurides it did worse than assuming none. Other temperatures are unchecked, and many such glasses soften or crystallise below 600 K.", "cautions": ["Some of these results are doubtful; see the notes after them."], "at_300_k_w_per_m_k": 0.168, "along_x_y_and_z_at_300_k_w_per_m_k": [0.182, 0.175, 0.148], "by_temperature_w_per_m_k": {"100 K": 0.149, "150 K": 0.16, "200 K": 0.165, "250 K": 0.167, "300 K": 0.168, "400 K": 0.17, "500 K": 0.17, "600 K": 0.171}, "notes_on_the_results": {"cautions": ["In this cell, some interpolated modes away from Γ are imaginary, and are left out."]}}, "notes_on_the_results": {"remarks": ["1 of the 6 melts ended with crystallites or stacked layers, and is left out."]}, "run_times": ["r²SCAN+rVV10 relaxation, perturbation theory with a field and Allen–Feldman sums in our DFT code (102 atoms): 1,162 s on 16 vCPUs (AMD EPYC)."]}